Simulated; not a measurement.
{"formula": "Ti8C5O3", "space_group": "R-3m", "property": "optical response and colour of a metal", "method": {"name": "r²SCAN", "program": "dft", "known_error": "In our tests on 21 metals, its reflectance near 633 nm missed the measured one by 4 percentage points in the median, but by 19 to 28 in copper, TiN and AuAl₂, and in an earlier test by 38 in VN."}, "notes": ["The spectrum is that of independent particles, without local fields or spin–orbit coupling. The free electrons' damping isn't calculated, but taken as 0.1 eV. The transitions between bands are smeared by 0.1 eV, and their lifetimes, which would smooth peaks and dips, are left out.", "A reflectance is a flat surface's at normal incidence, and the colour is that of its mirror reflection in daylight. They and ε are means over polarisations. The film is free-standing and has that mean ε, and the sunlight is AM1.5G. The sphere is far smaller than the wavelength, and a value for a range is a mean over photon energy. The dip is the lowest clear local minimum from 390 to 750 nm, and its place is only rough.", "The lowest plasmon is taken as the first energy at which ε₁ rises through zero with an ε₂ under 2, or under 5 if that zero is sharp. The strongest peak of energy loss can lie far higher. Over 8 eV ε₁ often grazes zero, so the plasmon can be many eV wide, and another zero could have counted. Its energy hasn't been tested against measurement."], "structure": {"cell": {"a": 6.072, "c": 15.021}, "sites": [["Ti", "6c", 0, 0, 0.2426], ["Ti", "18h", 0.1628, 0.8372, 0.0871], ["C", "3a", 0, 0, 0], ["C", "3b", 0, 0, 0.5], ["C", "9d", 0.5, 0, 0.5], ["O", "9e", 0.5, 0, 0]], "relaxed_in": "r²SCAN", "starting_structure": "a guess, made by putting other elements into another crystal's structure, and relaxing or resizing it with learned potentials"}, "values": {"unscreened_plasma_energy_of_free_electrons_eV": 4.33, "least_unscreened_plasma_energy_over_polarisations_eV": 3.48, "polarisation_of_plasmon_and_onset": "across c", "lowest_plasmon_eV": 11.22, "interband_onset_eV": null, "reflectance_percent": {"450 nm": 31, "550 nm": 37, "633 nm": 44, "650 nm": 45}, "permittivity_at_633_nm": {"ε1": -1.2, "ε2": 9.8}, "dip_in_reflectance": {"wavelength_nm": 470, "reflectance_percent": 30}, "interband_ε2": {"0.5 eV": 62, "0.75 eV": 23, "1 eV": 11, "1.25 eV": 11, "1.5 eV": 14, "2 eV": 9.3, "3 eV": 9.4, "5 eV": 9.9}, "plasmonic_quality_−ε1/ε2_at_633_nm": 0.12, "colour_CIELAB": {"L*": 68, "a*": 6, "b*": 8, "C*": 10}, "sunlight_absorbed_by_an_opaque_piece_percent": 45, "daylight_through_a_10_nm_film_percent": 46, "width_of_hyperbolic_range_eV": 0.0, "absorption_of_a_small_sphere_in_water_um2_per_um3": {"400 to 700 nm": 21, "700 to 1350 nm": 8.4}, "mean_interband_ε2_from_800_to_2500_nm": 19}, "ground_state": {"method": "r²SCAN", "program": "dft", "energy_above_hull_meV_per_atom": 5, "magnetic_order": "none"}, "notes_on_the_results": {"notes": ["The free electrons' plasma energy is 4.33 eV (4.7 across c and 3.5 along c). The plasmon is given for light polarised across c, where the crystal conducts best. That polarisation's ε₁ first rises through zero at 2.14 eV, but with an ε₂ of 7.2 that is too damped to count as a plasmon. The lowest zero that is sharp, or has little loss, is the plasmon at 11.22 eV.", "Up to 8 eV, the mean ε₂ of the transitions between bands has local peaks of 14 at 1.5 eV and 11 at 5.3 eV. For light polarised across c, the ε₂ of the transitions between bands is already over 1 at 0.3 eV, the lowest energy that is looked at, so no onset is given. A clear window, in which it stays under 1 just above the plasmon, is looked for only where the plasmon lies under 5 eV.", "At 633 nm, by axis, ε is −1.0 + 7.2i across c and −1.6 + 15i along c. Depending on the polarisation, it reflects 40% across c and 51% along c, a contrast of 11 points.", "Between 0.5 and 5 eV, a small sphere of it in water absorbs with its most prominent peak at 1.83 eV, where its cross-section for each volume is 24 μm² per μm³ and ε is −2.9 + 6.4i for the polarisation that absorbs most. By 5 eV that cross-section has risen further, to 35. The sphere's plasmon needs ε₁ near −3.5 and a small ε₂.", "From 7.17 eV to 7.85 eV, ε₁ is negative for one polarisation and positive for another, and that is the widest of several such stretches. But to count as hyperbolic it has to be larger in size than ε₂ in both, and no such range is 0.05 eV wide. Within that stretch it comes nearest at 7.69 eV, where ε is −0.36 + 5.2i across c and 0.39 + 5.8i along c."]}, "run_times": {"this_property": ["r²SCAN single point with independent-particle optics (16 atoms, 7×7×7 k-mesh, 95 empty bands): 75 min on 4 vCPUs (AMD EPYC)."]}}